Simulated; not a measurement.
{"formula": "Li4FeW2SbO12", "space_group": "P1", "property": "magnetic ordering temperature, exchange couplings and magnons", "method": {"name": "r²SCAN+U (U = 2.5 eV on Fe and 3 eV on W) fit to collinear orders' energies, with a classical Monte Carlo", "program": "The DFT code and UppASD 6.0.2", "known_error": "On oxides and fluorides with a U it was mostly too low, and came within a quarter of the measured ordering temperature for 7 of 9 in our first test but only 1 of 11 in a second, where it gave 0.1 to 2 times the measured one, and it was far too high for a ferromagnetic iodide."}, "notes": ["These values belong to the calculated collinear order, which may well not be the real one, and another order would have others.", "The couplings are from the energies of collinear orders, with the relaxed crystal held. 14 runs were made, in cells of up to 40 atoms. The k-meshes have 24 to 30 points.", "The model leaves out anisotropy, which can hold a collinear order against a small gain.", "The Curie–Weiss temperature is much rougher than an ordering temperature, and can have the wrong sign where couplings compete.", "A coupling's neighbours are the number of such pairs that an atom of its first site has, on average.", "With the same couplings, quantum spins S would have mean-field and Curie–Weiss temperatures (S + 1)/S times as large as these classical ones.", "With a U the couplings and magnons may still be too strong. Classical spins order too low, which can hide that in the temperature.", "The values leave out spin–orbit coupling.", "The remaining notes are on the crystal's structure and ground state.", "In our tests on oxides, the gap in r²SCAN with a U missed measured ones by 0.5 eV on average, and was about as often too wide as too narrow.", "r²SCAN+U can choose the wrong magnetic order, or give one to a crystal that really has none."], "caution": "Some of these results are doubtful; see the notes after them.", "values": {"neel_temperature_K": null, "mean_field_temperature_K": null, "curie_weiss_temperature_K": -85, "model_keeps_the_order": false, "magnon_bandwidth_meV": null, "mean_spins_with_what_they_induce_μB": {"Fe": 5.0}, "chief_couplings": [{"pair": "Fe–Fe", "distance_Å": 5.08, "neighbours": 2, "spins": "opposed", "J_meV": -1.63}, {"pair": "Fe–Fe", "distance_Å": 5.38, "neighbours": 2, "spins": "parallel", "J_meV": -1.58}, {"pair": "Fe–Fe", "distance_Å": 7.39, "neighbours": 2, "spins": "opposed", "J_meV": -5.47}, {"pair": "Fe–Fe", "distance_Å": 7.39, "neighbours": 2, "spins": "opposed", "J_meV": -2.37}]}, "structure": {"cell": {"a": 5.079, "b": 5.379, "c": 7.397, "alpha": 85.66, "beta": 89.96, "gamma": 89.91}, "sites": [["Li", "1a", 0, 0, 0], ["Li", "1a", 0.0065, 0.0018, 0.5267], ["Li", "1a", 0.5014, 0.3546, 0.9398], ["Li", "1a", 0.508, 0.4728, 0.5271], ["Fe", "1a", 0.0034, 0.4243, 0.728], ["W", "1a", 0.0099, 0.4199, 0.2268], ["W", "1a", 0.5009, 0.9072, 0.7297], ["Sb", "1a", 0.5077, 0.9124, 0.2308], ["O", "1a", 0.1247, 0.3923, 0.9845], ["O", "1a", 0.1883, 0.0954, 0.2888], ["O", "1a", 0.2029, 0.7246, 0.6578], ["O", "1a", 0.3152, 0.2051, 0.6652], ["O", "1a", 0.3195, 0.5902, 0.2898], ["O", "1a", 0.3771, 0.911, 0.9769], ["O", "1a", 0.6394, 0.8947, 0.4777], ["O", "1a", 0.674, 0.5943, 0.7771], ["O", "1a", 0.7061, 0.2131, 0.1497], ["O", "1a", 0.805, 0.087, 0.7789], ["O", "1a", 0.8224, 0.7159, 0.1572], ["O", "1a", 0.8798, 0.3923, 0.4606]], "relaxed_in": "r²SCAN+U (U = 2.5 eV on Fe and 3 eV on W)", "starting_structure": "a calculated one from the Alexandria database"}, "ground_state": {"method": "r²SCAN+U", "program": "dft", "energy_above_hull_meV_per_atom": 42, "magnetic_order": "antiferromagnetic"}, "notes_on_the_results": {"notes": ["They are fitted to E = −Σ J e·e over pairs of unit vectors, so a positive J favours parallel spins. There are 6 couplings, out to 9.0 Å, which take in those of longer bonds. Of the couplings, 2 are too small to tell from none, and taken as none. The fit has no separate term for 2 bonds within that reach, the shortest at 7.40 Å, so their couplings are either missing or taken in by others. The fit misses the energies by 0.04 meV per spin, where those energies span 19 meV per spin.", "All of one atom's couplings add up to: Fe +15.8 meV. In such a sum each counts as positive where it favours this order. In the model, parallel spins lie 19 meV per spin above this order, with the structure held.", "Cooled in UppASD, the model ends in a spiral or canted state, 0.15 meV per spin below this order. That gain is 1.9% of the cooled state's energy. In that state the Fe–Fe pairs at 5.08 Å that are opposed in this order have a mean cosine of −0.17, and the Fe–Fe pairs at 5.38 Å that are parallel in this order have a mean cosine of 0.00.", "In a classical Monte Carlo (UppASD) the cooled state orders at 30 K, against 62 K in mean field. Since that state isn't the collinear order that was calculated, neither of its temperatures is given as a value. In one direction the order has next to no stiffness, so the Monte Carlo's figure depends much on the shape of the sample that was simulated, and isn't given as a value."]}, "run_times": {"this_property": ["r²SCAN+U single point, 14 runs (40 atoms, spin-polarised): from 13 s (3×3×3 k-mesh) to 54 s (30 k-points) on 16 vCPUs, summing to 8.2 min.", "UppASD, classical Heisenberg Monte Carlo temperature scan with the model's ground state (2 spins and 8 couplings per cell, supercells of some thousands of spins): 2.2 min on 16 vCPUs (AMD EPYC).", "Together these used 2.8 vCPU-hours."]}}